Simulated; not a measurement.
{"formula": "La6As2P3Se", "space_group": "C2/m", "property": "electric field gradients and quadrupole couplings", "method": {"name": "r²SCAN+rVV10", "program": "dft", "known_error": "In our tests on 74 crystals, 83 quadrupole couplings of various elements lay typically 10% from the measured ones, and within 25% four times in five, though small ones can be far off."}, "notes": ["The gradients are for atoms at rest. Vzz is the tensor's principal value of largest size. A coupling is the size of eQVzz/h, for the isotope's tabulated quadrupole moment Q (Stone, IAEA, INDC(NDS)-0833, 2021). A site's number counts its element's sites in the structure's order."], "caution": "Some of these results are doubtful; see the notes after them.", "values": {"sites": {"La1": {"Vzz_1e21_V_per_m2": 0.37, "asymmetry": 0.38, "isotope": "139La", "quadrupole_coupling_size_MHz": 1.85, "highest_NQR_line_MHz": 0.391}, "La2": {"Vzz_1e21_V_per_m2": 4.52, "asymmetry": 0.03, "isotope": "139La", "quadrupole_coupling_size_MHz": 22.5, "highest_NQR_line_MHz": 4.82}, "La3": {"Vzz_1e21_V_per_m2": -5.02, "asymmetry": 0.09, "isotope": "139La", "quadrupole_coupling_size_MHz": 25.0, "highest_NQR_line_MHz": 5.35}, "As": {"Vzz_1e21_V_per_m2": 0.5, "asymmetry": 0.18, "Vzz_axis": "at 30° to its shortest bond (to La)", "isotope": "75As", "quadrupole_coupling_size_MHz": 3.78, "highest_NQR_line_MHz": 1.9}, "P1": {"Vzz_1e21_V_per_m2": 0.34, "asymmetry": 0.97}, "P2": {"Vzz_1e21_V_per_m2": -0.22, "asymmetry": 0.06}, "Se": {"Vzz_1e21_V_per_m2": -1.12, "asymmetry": 0.43}}}, "structure": {"cell": {"a": 18.787, "b": 4.306, "c": 8.627, "beta": 103.37}, "sites": [["La", "4i", 0.166, 0, 0.086], ["La", "4i", 0.1699, 0, 0.5813], ["La", "4i", 0.4986, 0, 0.7593], ["As", "4i", 0.3346, 0, 0.1689], ["P", "2a", 0, 0, 0], ["P", "4i", 0.3345, 0, 0.6661], ["Se", "2c", 0, 0, 0.5]], "relaxed_in": "r²SCAN+rVV10", "starting_structure": "a calculated one from the Alexandria database"}, "ground_state": {"method": "r²SCAN+rVV10", "program": "dft", "energy_above_hull_meV_per_atom": 4, "magnetic_order": "none"}, "notes_on_the_results": {"notes": ["At As, a coarser mesh of k-points changes the gradient by 10%.", "By Löwdin's projections, As's p orbital along the axis of Vzz holds 1.32 electrons, and the two across it 1.32 each on average. These counts move charge from anions to cations, so they compare only between sites with like neighbours, and to about 0.03 electron. In our tests an imbalance of under 0.2 electron followed the gradient poorly.", "At La1, La2, La3, P1, P2 and Se, a coarser mesh of k-points may change the gradient by up to a quarter, or by 0.04 × 10²¹ V/m² where it is small.", "Where the asymmetry is near 1, Vzz's sign and axis say little."]}, "run_times": {"this_property": ["r²SCAN+rVV10 single point with electric field gradients, 2 runs (12 atoms): 17 s (288 k-points) and 27 s (600 k-points) on 16 vCPUs (AMD EPYC).", "r²SCAN+rVV10 single point (12 atoms, 288 k-points): 33 s on 16 vCPUs (AMD EPYC).", "Together these used 21 vCPU-minutes."]}}